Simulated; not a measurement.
{"formula": "Na6FeBr2Cl6", "space_group": "Fm-3m", "property": "effective masses", "method": {"name": "r²SCAN+U+rVV10 without spin–orbit coupling or phonons, as the bare bands' conductivity masses, averaged over each edge's carriers at 300 K", "program": "The DFT code and BoltzTraP2 26.3.1"}, "notes": ["The distance to the next band is the least at one k-point, among the states within 0.1 eV of the edge.", "The masses are averaged over magnetic domains.", "The moments are held in their order, which a real crystal may have lost at 300 K. Another order, even of nearly the same energy, can halve or double a heavy mass.", "Values are capped at 50 mₑ. A heavier mass is only rough, and the interpolation's noise can make it far too light.", "These masses can depend strongly on the U, and with the same U two codes differed by a quarter in one of our tests. Real carriers in such a crystal may hop as small polarons, which are left out.", "The remaining notes are on the crystal's structure and ground state.", "In our tests on five chlorides and bromides, the gap in r²SCAN with a U was up to 1.5 eV too narrow.", "r²SCAN+U+rVV10 can choose the wrong magnetic order, or give one to a crystal that really has none."], "caution": "Some of these results are doubtful; see the notes after them.", "structure": {"cell": {"a": 11.272}, "sites": [["Na", "24d", 0, 0.25, 0.25], ["Fe", "4a", 0, 0, 0], ["Br", "8c", 0.25, 0.25, 0.25], ["Cl", "24e", 0.2245, 0, 0]], "relaxed_in": "r²SCAN+U+rVV10 (U = 2.5 eV on Fe)", "starting_structure": "a calculated one, made by putting other elements into a structure from the Materials Project or the Crystallography Open Database and relaxing it with the learned potential PET-OMat"}, "values": {"electron_mass_mₑ": "over 50", "electron_density_of_states_mass_mₑ": 17, "effective_density_of_conduction_states_at_300_K_per_cm3": 1.7e+21, "distance_to_the_next_conduction_band_of_its_spin_eV": 0.2, "hole_mass_mₑ": "over 50", "hole_density_of_states_mass_mₑ": 19, "effective_density_of_valence_states_at_300_K_per_cm3": 2e+21, "distance_to_the_next_valence_band_of_its_spin_eV": 0.7}, "ground_state": {"method": "r²SCAN+U+rVV10", "program": "dft", "energy_above_hull_meV_per_atom": 18, "magnetic_order": "antiferromagnetic", "kind_of_order_is_decided_in_this_method": false}, "notes_on_the_results": {"notes": ["Electrons: 230 mₑ in all directions. Their density-of-states mass, with all bands and valleys, is 16.6 mₑ. At the edge's own wavevector, the next band of its spin lies 0.26 eV higher. Among the states within 0.1 eV of the edge, that vertical distance falls to about 0.20 eV.", "Holes: 520 mₑ in all directions. Their density-of-states mass, with all bands and valleys, is 18.6 mₑ. At the edge's own wavevector, the next band of its spin lies 0.84 eV lower. Among the states within 0.1 eV of the edge, that vertical distance falls to about 0.70 eV.", "The magnetic cell is twice as large as the crystal's primitive cell. That folds the bands, so the next band can be the same one, brought from another wavevector.", "The remaining notes are on the crystal's structure and ground state.", "The magnetic order is undecided, since the lowest states are too close to rank with confidence. The spins lie 8.0 Å or more apart and hardly couple, so they would be paramagnetic at all but the lowest temperatures.", "The gap depends on the order: in r²SCAN+U+rVV10 and on the same k-points, another state, with a net moment of 4.0 μB per formula unit, has a gap that is 0.07 eV narrower."], "on_the_method": {"known_error": "We have no test on magnets or on bands as narrow as its electrons' and holes', whose masses depend strongly on the functional and the U, and whose real carriers often hop as small polarons."}}, "run_times": {"this_property": ["r²SCAN+U+rVV10 single point with band energies, 4 runs (30 atoms, 64 k-points, spin-polarised): from 38 s (bands at 20 k-points) to 4.4 min (bands at 320 k-points) on 16 vCPUs (Intel Xeon), summing to 10 min.", "BoltzTraP2, band interpolation and Boltzmann transport (30 atoms, 6 bands, 23 irreducible k-points): 2 s on 4 vCPUs (AMD EPYC).", "Together these used 2.8 vCPU-hours."]}}